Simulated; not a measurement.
{"formula": "Hf3PtC", "space_group": "Cmcm", "property": "optical response and colour of a metal", "method": {"name": "r²SCAN", "program": "dft", "known_error": "In our tests on 21 metals, its reflectance near 633 nm missed the measured one by 4 percentage points in the median, but by 19 to 28 in copper, TiN and AuAl₂, and in an earlier test by 38 in VN."}, "notes": ["The spectrum is that of independent particles, without local fields or spin–orbit coupling. The free electrons' damping isn't calculated, but taken as 0.1 eV. The transitions between bands are smeared by 0.1 eV, and their lifetimes, which would smooth peaks and dips, are left out.", "A reflectance is a flat surface's at normal incidence, and the colour is that of its mirror reflection in daylight. They and ε are means over polarisations. The film is free-standing and has that mean ε, and the sunlight is AM1.5G. The sphere is far smaller than the wavelength, and a value for a range is a mean over photon energy.", "The lowest plasmon is taken as the first energy at which ε₁ rises through zero with an ε₂ under 2, or under 5 if that zero is sharp. The strongest peak of energy loss can lie far higher. Over 8 eV ε₁ often grazes zero, so the plasmon can be many eV wide, and another zero could have counted. Its energy hasn't been tested against measurement."], "structure": {"cell": {"a": 3.321, "b": 11.567, "c": 8.852}, "sites": [["Hf", "4c", 0, 0.0563, 0.25], ["Hf", "8f", 0, 0.3718, 0.0588], ["Pt", "4c", 0, 0.747, 0.25], ["C", "4a", 0, 0, 0]], "relaxed_in": "r²SCAN", "starting_structure": "a calculated one from the Alexandria database"}, "values": {"unscreened_plasma_energy_of_free_electrons_eV": 2.97, "least_unscreened_plasma_energy_over_polarisations_eV": 1.73, "polarisation_of_plasmon_and_onset": "along a", "lowest_plasmon_eV": 16.15, "interband_onset_eV": null, "reflectance_percent": {"450 nm": 46, "550 nm": 52, "633 nm": 55, "650 nm": 56}, "permittivity_at_633_nm": {"ε1": -2.3, "ε2": 19}, "interband_ε2": {"0.5 eV": 50, "0.75 eV": 49, "1 eV": 34, "1.25 eV": 30, "1.5 eV": 26, "2 eV": 18, "3 eV": 8.3, "5 eV": 10}, "plasmonic_quality_−ε1/ε2_at_633_nm": 0.12, "colour_CIELAB": {"L*": 77, "a*": 1, "b*": 6, "C*": 6}, "sunlight_absorbed_by_an_opaque_piece_percent": 45, "daylight_through_a_10_nm_film_percent": 28, "width_of_hyperbolic_range_eV": 0.0, "absorption_of_a_small_sphere_in_water_um2_per_um3": {"400 to 700 nm": 20, "700 to 1350 nm": 4.8}, "mean_interband_ε2_from_800_to_2500_nm": 37}, "ground_state": {"method": "r²SCAN", "program": "dft", "energy_above_hull_meV_per_atom": 0, "magnetic_order": "none"}, "notes_on_the_results": {"notes": ["The free electrons' plasma energy is 2.97 eV (4.1 along a, 1.7 along b and 2.6 along c). The plasmon is given for light polarised along a, where the crystal conducts best. That polarisation's ε₁ first rises through zero at 3.15 eV, but with an ε₂ of 8.2 that is too damped to count as a plasmon. The lowest zero that is sharp, or has little loss, is the plasmon at 16.15 eV.", "Up to 8 eV, the mean ε₂ of the transitions between bands has a local peak of 10 at 5.0 eV. For light polarised along a, the ε₂ of the transitions between bands is already over 1 at 0.3 eV, the lowest energy that is looked at, so no onset is given. A clear window, in which it stays under 1 just above the plasmon, is looked for only where the plasmon lies under 5 eV.", "At 633 nm, depending on the polarisation, it reflects 58% along a, 54% along b and 54% along c, a contrast of 4 points.", "Between 0.5 and 5 eV, a small sphere of it in water absorbs with its most prominent peak at 3.04 eV, where its cross-section for each volume is 33 μm² per μm³ and ε is −1.3 + 8.6i for the polarisation that absorbs most. The sphere's plasmon needs ε₁ near −3.5 and a small ε₂.", "From 0.3 eV, the lowest energy that is looked at, to 1.96 eV, ε₁ is negative for one polarisation and positive for another, and that is the widest of several such stretches. But to count as hyperbolic it has to be larger in size than ε₂ in both, and no such range is 0.05 eV wide. Within that stretch it comes nearest at 0.33 eV, where ε is −80 + 115i along a, 26 + 40i along b and −12 + 65i along c."]}, "run_times": {"this_property": ["r²SCAN single point with independent-particle optics (10 atoms, 432 k-points, 216-point k-mesh for the optics, 193 bands, k·p interpolation between the k-points): 3.4 min on 4 vCPUs (AMD EPYC)."]}}